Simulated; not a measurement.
{"property": "capture of carriers at a defect's level", "host": "rutile SnO₂", "formula": "SnO2", "space_group": "P4_2/mnm", "defect": "a vacancy of Sn", "symbol": "v_Sn", "level": "(-3/-4)", "series": ["Capture at the levels of v_Sn in rutile SnO₂", "Capture at the (-3/-4) level of v_Sn in rutile SnO₂, alone and with a neighbouring defect", "Capture at the (-3/-4) level of defects on a site of Sn in rutile SnO₂", "Capture at the (-3/-4) level of a vacancy on a cation's site, in several hosts"], "method": "Every value is calculated by DFT, and not measured, in our plane-wave PAW DFT code. Each is under its method's name: the screened hybrid HSE06; DD-r²SCAN, which is r²SCAN with a share of 1/ε∞ = 0.243 of unscreened exact exchange; the middle-range hybrid HISS; or plain r²SCAN, whose gap is too narrow. The cell has 120 sites, on r²SCAN's lattice, with one mean-value k-point and smooth cutoffs centred on 510 eV (HSE06 and HISS) and 540 eV (DD-r²SCAN and r²SCAN). Each charge's start came from a search of many sites, shapes and spins in r²SCAN and HSE06, on an earlier build. HSE06 relaxed those starts. To find two states that a downhill path joins, one charge's structure is then given the other charge and relaxed. Each method relaxed both states at those spins, and followed each along the line through the minima, with closed shells kept unpolarised. Lower electronic states were searched for at both minima's structures, and not at the other points. The points take a looser SCF tolerance than the default, which moved a test's energy by under 0.2 meV. Where the carrier leaves its orbital on the defect, the difference of the two curves is extended as a straight line. Levels have Kumagai and Oba's correction (Phys. Rev. B 89, 195205), and count from that method's own band edges. The ions beyond the cell are added, as a second vibration that a point charge displaces, to the relaxation energies, Huang–Rhys factors, light, barriers and cross-sections. Cross-sections follow Alkauskas, Yan and Van de Walle (Phys. Rev. B 90, 075202), on each method's anharmonic curves. All take HSE06's electron–phonon coupling with the bands within 26 meV of the edge, uncorrected for the cell's charge, and a point charge's Sommerfeld factor at HSE06's harmonic mean mass. That analysis is by our own code. There is no spin–orbit coupling, dispersion term, vibrational entropy or narrowing of the gap by vibrations.", "lab_check": {"result": "This kind missed most of the marks that were set before it was compared with measurements. Only its levels passed. The figures are HSE06's, mostly for Si, Ge and GaN, and no gate oxide or silicon nitride was checked.", "levels": "Passed in HSE06 and DD-r²SCAN, and missed in the other two. 55 of 57 were found, and missed by 0.13 eV on average (10% of the gap), and by up to 0.67. DD-r²SCAN's missed by 0.13, HISS's by 0.18 and r²SCAN's by 0.28. Differences within a host missed by 0.14 eV, which is 90% of their mean size, though those over 0.2 eV had the right sign in 93% of pairs. The only three in oxides (Ga₂O₃ and ZnO) were all about 0.4 eV too shallow (34 to 71% of their depth). HSE06's gaps of GaN and AlN are 8% too narrow, and the other hybrids' 5 to 16% too wide. Oxides' gaps may be further off.", "relaxation_energies": "Missed. 20 were too large by 0.17 eV on average (53% of the measured mean), as an offset and not a factor, and the other hybrids' were larger still. In GaN about 0.07 eV of that comes from how the measured ones are defined. Changes within a host were good to 28%, and those over 0.1 eV had the right sign in 96% of pairs. Ten phonon energies were 37% too low, largely as they leave out the ions beyond the cell.", "light": "Missed. All 16 energies were too low, by 0.45 eV on average (17%; DD-r²SCAN's missed by 12% and HISS's by 11%) and by up to 1.3 in ZnO, though changes over 0.2 eV within a host all had the right sign. Ten widths in GaN were within 11% on average, but their order was unreliable.", "cross_sections": "Missed badly. 30 of 44 got a value. The 16 that release under three times their relaxation energy were off by a median factor of 10, and by up to 10⁵. The other 14 were off by a median factor of about 6,000, and by up to 10¹⁰ or more, nearly all too low, as were all 7 at attractive centres.", "barriers": "Missed. The cross-sections' own had a value for only 11, which missed by 0.02 eV on average, or as much as their size. Of the 16 classical barriers on the curves, 8 were under 0.1 eV, and the rest were 0.12 to 2.3 eV. So a high barrier or a small cross-section here doesn't show that the real capture is slow."}, "known_error": "A random sample, of 69 levels of 25 defects, was repeated in HSE06 in a cell about twice as large, at one k-point. In gaps over 2 eV the levels moved by 0.3% of the gap on average, the relaxation energies by 1.5% of their mean and the barriers by 5% of theirs. In narrower gaps those were 1.3%, 7% and 27%, the last mostly in a few cases. Cross-sections typically moved under twofold, but at worst by over 10⁵ (in Ge). By the later, fuller set of those repeats, about one in nine distances between the minima, and one in seven Huang–Rhys factors, moved by 10% or more. Searching 26 crossings in all coordinates changed their barriers by about 20% of their mean, and lowered 5 by over 0.1 eV. In a small cell, VASP's HSE06 repeated 172 sums of the two relaxation energies to 0.3% of their mean in the wider gaps, and to 0.5% in the narrower. In one more it ended in another electronic state, and was 55% higher. A barrier that rests on an extended curve is rough. Searching 61 defects again, with three times the random moves, found a lower state at 7 of their 183 stable charges (4%).", "definitions": "Q is the mass-weighted distance along the straight line from the higher charge's minimum (x = 0) to the lower's (x = 1). A charge's relaxation energy is its energy at the other's structure above its own minimum. Its phonon energy is from the cell's curvature along Q about that minimum, and its Huang–Rhys factor counts the phonons in its relaxation. A barrier on the curves is the least classical energy at which the two states meet, with the carrier at its band's edge. Tunnelling or a crossing off the line can make a real activation energy far lower, and a repulsive centre's field adds to it. Marcus's is (released − λ)²/4λ, for the mean relaxation energy λ, where the two are within twofold. A capture is inverted if it releases more than the final charge's relaxation energy. Light's energies are vertical ones, between the level and that band's edge. They're given where they lie in the gap and both charges keep the carrier on the defect, and don't show that it glows. A width is at half height, for a Gaussian. It takes one vibration along the line for all those in the cell, and so is narrower than they would give wherever soft and stiff ones both take part. A cross-section is for direct capture by many phonons alone, into one final structure, and is the coefficient over √(3kT/m), with the density-of-states mass. It leaves out capture through excited or hydrogen-like states, other vibrations, Auger capture and light, so a real one can be far larger. The carrier is taken to be in its band, though many oxides trap holes by themselves. A host's atom between the sites, with an empty site beside it, has sometimes just swung aside by about 1 Å, with its bonds whole. A small v is a vacancy.", "notes_with_values_in_HSE06_unless_they_name_another_method": ["Some of these results are doubtful; see the notes after them."], "band_gap_eV": {"HSE06": 2.86, "DD-r²SCAN": 3.99, "HISS": 4.05, "r²SCAN": 1.78}, "level_above_valence_band_eV": {"HSE06": 2.44, "DD-r²SCAN": 3.15, "HISS": 3.15, "r²SCAN": 1.59}, "distance_between_the_minima_u½Å": {"HSE06": 3.03, "DD-r²SCAN": 3.01, "HISS": 3.03, "r²SCAN": 2.7}, "longest_move_of_an_atom_Å": {"HSE06": 0.22, "DD-r²SCAN": 0.2, "HISS": 0.19, "r²SCAN": 0.22}, "part_of_each_relaxation_energy_from_ions_beyond_the_cell_eV": 0.28, "states": [{"charge": -3, "net_spin_μB": 1, "structure_in_HSE06": "A 6-fold site of Sn is empty.", "relaxation_energy_eV": {"HSE06": 0.94, "DD-r²SCAN": 1.27, "HISS": 1.4, "r²SCAN": 0.37}, "phonon_energy_meV": {"HSE06": 29, "DD-r²SCAN": 31, "HISS": 31, "r²SCAN": 22}, "Huang_Rhys_factor": {"HSE06": 26.0, "DD-r²SCAN": 36.0, "HISS": 39.0, "r²SCAN": 7.5}}, {"charge": -4, "net_spin_μB": 0, "structure_in_HSE06": "A 6-fold site of Sn is empty.", "relaxation_energy_eV": {"HSE06": 1.34, "DD-r²SCAN": 1.41, "HISS": 1.47, "r²SCAN": 1.09}, "phonon_energy_meV": {"HSE06": 32, "DD-r²SCAN": 34, "HISS": 35, "r²SCAN": 31}, "Huang_Rhys_factor": {"HSE06": 37.0, "DD-r²SCAN": 37.0, "HISS": 38.0, "r²SCAN": 30.0}}], "electron_capture": {"reaction": "v_Sn(-3) + e⁻ → v_Sn(-4)", "centre": "repulsive", "energy_released_eV": {"HSE06": 0.42, "DD-r²SCAN": 0.84, "HISS": 0.9, "r²SCAN": 0.19}, "barrier_on_the_curves_eV": {"DD-r²SCAN": 0.06, "HISS": 0.06, "r²SCAN": 0.05}, "Marcus's_barrier_eV": {"HSE06": 0.12, "DD-r²SCAN": 0.05, "HISS": 0.05}, "absorbed_light_that_frees_the_carrier_eV": {"HSE06": 1.36, "DD-r²SCAN": 2.11, "HISS": 2.3, "r²SCAN": 0.56}, "direct_multiphonon_cross_section_at_300_K_cm²": {"HSE06": 3.4e-21, "DD-r²SCAN": 3.5e-20, "HISS": 3.3e-20, "r²SCAN": 6e-19}, "its_range_among_the_hybrids_in_decades": 1.0, "in_HSE06": {"coupling_eV_per_u½Å": 0.065, "coupling_taken_at": "v_Sn(-3)", "Sommerfeld_factor_at_300_K": 0.00018, "coefficient_at_300_K_cm³_per_s": 8.3e-14, "cross_section_cm²": {"150 K": 1.2e-23, "450 K": 4.7e-20}, "its_activation_energy_near_300_K_eV": 0.19}}, "hole_capture": {"reaction": "v_Sn(-4) + h⁺ → v_Sn(-3)", "centre": "attractive", "energy_released_eV": {"HSE06": 2.44, "DD-r²SCAN": 3.15, "HISS": 3.15, "r²SCAN": 1.59}, "barrier_rests_on_an_extended_curve_in": "HSE06, DD-r²SCAN and HISS", "barrier_on_the_curves_eV": {"HSE06": "0.3 to 0.5, by where the extension begins", "r²SCAN": "not found, as the level stops moving"}, "Marcus's_barrier_eV": {"HSE06": 0.37, "DD-r²SCAN": 0.61, "HISS": 0.51}, "emitted_light_eV": {"HSE06": 1.5, "DD-r²SCAN": 1.88, "HISS": 1.75, "r²SCAN": 1.22}, "its_width_at_0_K_eV": {"HISS": 0.55}, "doubts_on_the_cross_section": "The coupling along the line is very weak, as it is where symmetry forbids it, so other vibrations, or a band just past the edge, may carry the capture. An attractive centre often captures much faster through its hydrogen-like states.", "direct_multiphonon_cross_section_at_300_K_cm²": {"DD-r²SCAN": 5.9e-22, "HISS": 2.3e-21}, "its_range_among_the_hybrids_in_decades": 0.6, "in_HSE06": {"coupling_eV_per_u½Å": 0.0024, "coupling_taken_at": "v_Sn(-3)", "Sommerfeld_factor_at_300_K": 68.0}}, "agreement_between_methods": {"the_level_lies": {"in the gap's upper half": "HSE06, DD-r²SCAN, HISS and r²SCAN"}, "the_lower_barrier_on_the_curves_is": {"the electron's": "DD-r²SCAN and HISS"}, "the_electron's_capture_is": {"not inverted": "HSE06, DD-r²SCAN, HISS and r²SCAN"}, "the_hole's_capture_is": {"inverted": "HSE06, DD-r²SCAN, HISS and r²SCAN"}, "range_of_λ_among_the_hybrids_as_percent_of_its_mean": 22}, "atoms_in_HSE06": {"orbital_that_takes_the_carrier": "By Löwdin's projections at x = 0.5 and one k-point, which can make like atoms differ, it has 79% on O6 (mostly p) and 7% on O8 (mostly p), and 2% on the half of the atoms that is furthest from the defect.", "bonds_and_near_distances_that_change_most_Å_from_-3_to_-4": ["Sn1–O6 2.096 → 1.938", "Sn2–O6 2.065 → 1.915", "O6–O2 2.975 → 3.108", "O6–O1 3.247 → 3.114", "Sn1–O9 2.058 → 2.150", "Sn2–O10 2.015 → 2.090", "O3–O4 4.454 → 4.505", "Sn2–O7 2.030 → 2.076", "O8–Sn3 2.085 → 2.045"], "shortest_distances_between_a_vacancy's_neighbours_Å": ["O–O 2.80 → 2.81 (2.61 in the perfect crystal)", "O–O 2.81 → 2.81 (2.61 in the perfect crystal)", "O–O 2.97 → 3.11 (2.92 in the perfect crystal)", "O–O 3.07 → 3.11 (2.92 in the perfect crystal)", "O–O 3.09 → 3.11 (2.92 in the perfect crystal)", "O–O 3.09 → 3.11 (2.92 in the perfect crystal)"], "columns": "atom | place at x = 0, in Å from the defect's middle | move to x = 1, in Å | moments at x = 0 and 1, in μB | Bader charges likewise", "nearest_atoms": ["O1 | -1.55 -1.47 0.03 | 0.02 -0.04 -0.03 | 0.01 0.00 | -1.23 -1.22", "O2 | 1.51 1.52 0.01 | 0.01 -0.01 -0.01 | 0.00 0.00 | -1.22 -1.22", "O3 | 0.96 -0.99 1.74 | 0.02 -0.01 0.03 | 0.01 0.00 | -1.27 -1.29", "O4 | -0.98 1.01 -1.73 | 0.00 -0.01 -0.02 | 0.00 0.00 | -1.28 -1.29", "O5 | 0.98 -1.00 -1.74 | 0.01 0.00 -0.02 | 0.00 0.00 | -1.28 -1.29", "O6 | -0.83 1.16 1.80 | -0.15 -0.16 -0.04 | 0.86 0.00 | -0.72 -1.29", "Sn1 | 0.09 -0.09 3.20 | -0.09 0.10 -0.10 | 0.02 0.00 | 2.62 2.63", "O7 | -3.32 1.47 0.01 | -0.04 0.04 -0.01 | 0.00 0.00 | -1.32 -1.33", "Sn2 | -2.44 2.43 1.58 | 0.10 -0.08 0.03 | 0.02 0.00 | 2.62 2.61", "O8 | -1.44 3.29 3.18 | -0.06 0.10 0.06 | 0.06 0.00 | -1.30 -1.33", "O9 | 0.94 -0.95 4.87 | -0.03 0.03 -0.05 | 0.00 0.00 | -1.33 -1.33", "O10 | -3.84 3.89 1.60 | 0.04 -0.04 0.00 | 0.00 0.00 | -1.33 -1.32", "Sn3 | 0.02 4.78 3.20 | -0.02 -0.01 0.01 | 0.00 0.00 | 2.62 2.61"]}, "curves_in_HSE06": {"columns": "x | Q in u½Å | the cell's energy in eV above its own minimum, of v_Sn(-3) | of v_Sn(-4). Brackets mark a point that the curve leaves out, as one charge's electrons are changing their state there or before it, and a dash one that wasn't obtained.", "points": ["-1.69 | -5.13 | 2.593 | (5.992)", "-1.23 | -3.73 | 1.393 | (4.489)", "-0.80 | -2.42 | 0.595 | 3.144", "-0.39 | -1.17 | 0.140 | 1.969", "0.00 | 0.00 | 0.000 | 1.063", "0.25 | 0.76 | 0.060 | 0.611", "0.50 | 1.52 | 0.234 | 0.277", "0.75 | 2.27 | 0.495 | 0.070", "1.00 | 3.03 | (0.664) | 0.000", "1.35 | 4.10 | (0.863) | 0.146", "1.72 | 5.20 | (1.340) | 0.605", "2.09 | 6.32 | (2.144) | 1.400", "2.48 | 7.51 | – | 2.594"]}, "host_crystal": {"primitive_cell_Å": ["0.0000 0.0000 3.2007", "4.7596 0.0000 0.0000", "0.0000 4.7596 0.0000"], "supercell_matrix": [[-2, 2, -1], [2, -1, -2], [-2, -2, 1]], "nearest_image_Å": 12.4, "means_over_directions_in_r²SCAN": {"optical_permittivity": 4.12, "static_permittivity": 11.2, "mean_longitudinal_optical_phonon_meV": 79}, "masses_of_one_band_and_valley_in_HSE06": {"electron": {"density_of_states": 0.23, "harmonic_mean": 0.23}, "hole": {"density_of_states": 1.4, "harmonic_mean": 1.4}}}, "notes_on_the_results": {"notes_with_values_in_HSE06_unless_they_name_another_method": ["In HSE06, DD-r²SCAN, HISS and r²SCAN the charge correction of v_Sn(-4) is large or fits poorly, so the level is less sure.", "In HSE06 and DD-r²SCAN the carrier changes its orbital on the defect between the minima. The curves keep to one orbital, so barriers beyond that change are less sure.", "In r²SCAN the level stops moving along the line before it reaches the valence band. An excited state, which an extended curve may follow, or other motions could still take it there, so this doesn't show that holes are captured slowly.", "In r²SCAN the carrier moves to other atoms on the way to the valence band, and the curves follow it. Its first orbital might still reach the band."]}, "run_times": ["HSE06 relaxation and search for lower electronic states in our DFT code, 3 runs (119 atoms): 18 to 25 s each on one H100.", "HSE06 in our DFT code: both charges' relaxations, the points of both curves, and the searches for lower electronic states (119 atoms): 162 s on one H100.", "HSE06 relaxation of the perfect supercell, and band edges in the primitive cell, in our DFT code (120 atoms): 16 s on one H200.", "HSE06 electron–phonon couplings with the band edges in our DFT code (119 atoms): 107 s on one H100.", "DD-r²SCAN in our DFT code: both charges' relaxations, the points of both curves, and the searches for lower electronic states (119 atoms): 302 s on one H100.", "DD-r²SCAN relaxation of the perfect supercell, and band edges in the primitive cell, in our DFT code (120 atoms): 12 s on one H200.", "HISS in our DFT code: both charges' relaxations, the points of both curves, and the searches for lower electronic states (119 atoms): 256 s on one H100.", "HISS relaxation of the perfect supercell, and band edges in the primitive cell, in our DFT code (120 atoms): 22 s on one H200.", "r²SCAN in our DFT code: both charges' relaxations, the points of both curves, and the searches for lower electronic states (119 atoms): 737 s on 32 vCPUs (AMD EPYC 9755).", "r²SCAN relaxation of the perfect supercell, and band edges in the primitive cell, in our DFT code (120 atoms): 14 s on 32 vCPUs (Intel Xeon)."]}